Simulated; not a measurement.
{"formula": "Ca4Al6CrO16", "space_group": "I-4", "property": "Bader charges", "method": {"name": "r²SCAN, with Bader's analysis of the density", "program": "our DFT code", "known_error": "In our tests on over 100 crystals, our DFT code's and VASP's mean charges of an element differed by 0.01 e in the median, and by about 0.3 e at most, in perchlorates, where our DFT code's match a calculation with all the electrons."}, "notes": ["Sites are numbered by element in the order of the structure's list, and are given only where an element's atoms differ by 0.05 e or more.", "A Bader charge is not an oxidation state: in a salt it's usually smaller, and in an alloy it also counts how the atoms share the space.", "Our own script averages the atoms' charges, and gives any maximum of the density on a bond between two like atoms of a non-metal or metalloid to those atoms.", "The remaining notes are on the crystal's structure and ground state.", "In a chromate or an alkali metal's vanadate, the gap in r²SCAN can be too wide, as four were by 15 to 23% in our tests."], "values": {"mean_charges_e": {"Ca": 1.65, "Al": 2.57, "Cr": 2.19, "O": -1.51}, "charges_of_unlike_sites_e": {"O1": -0.99, "O2": -1.68, "O3": -1.69, "O4": -1.69}, "mean_basin_volumes_Å3": {"Ca": 13.4, "Al": 3.5, "Cr": 7.5, "O": 19.7}}, "structure": {"cell": {"a": 9.233, "c": 9.385}, "sites": [["Ca", "8g", 0.2078, 0.2608, 0.0246], ["Al", "2a", 0, 0, 0], ["Al", "2b", 0, 0, 0.5], ["Al", "8g", 0.0142, 0.2482, 0.7449], ["Cr", "2c", 0, 0.5, 0.25], ["O", "8g", -0.0135, 0.6446, 0.1493], ["O", "8g", 0.0229, 0.8419, 0.9042], ["O", "8g", 0.0692, 0.1484, 0.5963], ["O", "8g", 0.1481, 0.6647, 0.7039]], "relaxed_in": "r²SCAN", "starting_structure": "a calculated one from the Materials Project"}, "ground_state": {"method": "r²SCAN", "program": "our DFT code", "energy_above_hull_meV_per_atom": 22, "magnetic_order": "none"}, "run_times": {"this_property": ["Our DFT code, r²SCAN single point with Bader charges (27 atoms, 96 k-points): 13 s on 16 vCPUs (AMD EPYC)."]}}